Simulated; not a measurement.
{"material": "amorphous La₀.₇Si₀.₃O₁.₆₅ on monolayer MoSe₂", "family": "amorphous insulators on monolayer channels", "design": {"channel": "MoSe2", "host": "La", "guest": "Si", "share": 0.3, "nitrogen": 0}, "what": "one periodic stack of amorphous La₀.₇Si₀.₃O₁.₆₅ and monolayer MoSe₂, with two interfaces", "formula": "La30Mo12H8O75Se24Si13", "method": "A stack is periodic, with one perfect trigonal prismatic sheet of 12 formula units between the two faces of a film of the insulator. The film was melted and quenched alone by the learned potential PET-MAD, with every mass set to 25 u, and four hydrogens on each face, which extra anions balance (two H₂O in an oxide). Restraints kept it within 21 Å, the anions apart, and each hydrogen on an anion near its face. That potential, with D3's dispersion, laid the sheet on the film and set the stack's height. Then r²SCAN+rVV10 relaxed its atoms for up to about eight steps at Γ, and r²SCAN at one other k-point lined up the sheet and the film's middle by the potentials at their atoms. The insulator's edges are medians over 6 cells of the glass alone, which PET-MAD quenched and r²SCAN relaxed. They are from PBE0 with 1/ε∞ of exact exchange, in one snapshot of PET-MAD's zero-point and 300 K vibrations. The sheet is cut from the 2H crystal, as r²SCAN+rVV10 relaxes that. Its edges are the free sheet's in HSE06, each moved as spin–orbit coupling moves r²SCAN's. The code is our DFT code, but for the crystal, the spin–orbit shifts and the glass's ε∞, which are VASP's.", "check_against_measurements": {"summary": "This method failed its check, against 20 barriers for holes by photoemission on MoS₂ and WS₂ of one or more layers. A change of insulator was 1.31 eV off (root mean square), where 0.5 was allowed and predicting no change gives 1.28. The values were 1.0 eV off, and the worst, one each of TiO₂ and ZnO, 2.5 eV. Three changes of channel on silica were 0.95 eV off, against 0.57. Six conduction edges by internal photoemission were from 0.4 eV too low to 1.4 eV too high. These figures are from before hydrogen was tethered to the anions in the melt. The channel's gap, which the barrier for electrons subtracts, is unchecked, as are the density, the permittivity and the bonds.", "properties": {}}, "caveats": ["The barriers rest on the dipoles of the film's faces, which the potential and the assumed amount of hydrogen set, and the standard errors leave that out. The potential feels no long-range field, and nothing keeps a film unpolarised. So a stack's barriers are for the film's middle, between faces whose own can differ by 2 eV. An insulator that is grown on a sheet may meet it quite differently, and its screening of the sheet's gap isn't included.", "A stack has a gap if r²SCAN gives it over 0.3 eV at its one k-point. The others are averaged in, and the mean is unsound if they are the majority.", "By our own rule, a cell is partly crystallised if its cations' strongest Bragg peak is over half a perfect crystal's. Glassy ones have 0.15 to 0.4 of it, and some lie between.", "The hybrid's gaps of these glasses can miss those of real films by about 2 eV either way. Silica's is 9.9 eV against a measured 8.9 (Afanas'ev and Stesmans, 2000).", "The quick quench leaves defects in some films, such as molecules of water, or silicon with under four anions."], "this_stack": {"electron_barrier_ev": 3.15, "hole_barrier_ev": 1.079, "r2scan_gap_at_one_k_point_ev": 1.548}, "mean_of_all_stacks": {"electron_barrier_ev": 3.182, "hole_barrier_ev": 1.05, "percent_with_a_gap": 100.0}, "partly_crystallised": false, "strongest_bragg_peak_of_the_cations": 0.379, "closest_pair_across_without_hydrogen": {"atoms": "Se–O", "angstrom": 2.73}, "hydrogens_on_no_anion": 0, "oxygens_with_two_or_more_hydrogens": 0, "silicons_with_under_four_anions": 0, "quench_ps": 15.3, "structure_from_learned_potential": {"lattice_angstrom": [[11.46, 0.0, 0.0], [-5.73, 9.924, 0.0], [0.0, 0.0, 25.789]], "sites_fractional": [["Mo", 0.157, 0.6651, 0.0619], ["Se", 0.8224, 0.3312, 0.9963], ["Se", 0.8257, 0.3324, 0.1254], ["Mo", 0.3247, 0.0011, 0.0629], ["Se", 0.9921, 0.6667, 0.9977], ["Se", 0.991, 0.664, 0.1262], ["Mo", 0.1559, 0.1634, 0.0628], ["Se", 0.8257, 0.833, 0.9993], ["Se", 0.8257, 0.8329, 0.1268], ["Mo", 0.3264, 0.4996, 0.0617], ["Se", 0.9904, 0.162, 0.9973], ["Se", 0.9906, 0.1664, 0.1263], ["Mo", 0.4941, 0.8339, 0.0638], ["Se", 0.1588, 0.4992, 0.9973], ["Se", 0.1549, 0.4933, 0.1228], ["Mo", 0.4922, 0.3321, 0.0628], ["Se", 0.1583, 0.999, 0.9983], ["Se", 0.1575, 0.9989, 0.1272], ["Mo", 0.6584, 0.6662, 0.0633], ["Se", 0.3235, 0.3305, 0.9994], ["Se", 0.3242, 0.3326, 0.1266], ["Mo", 0.8243, 0.9996, 0.0628], ["Se", 0.4936, 0.669, 0.9996], ["Se", 0.4903, 0.6642, 0.1274], ["Mo", 0.6585, 0.1655, 0.062], ["Se", 0.3277, 0.8349, 0.0002], ["Se", 0.3237, 0.8327, 0.1261], ["Mo", 0.8254, 0.4986, 0.0615], ["Se", 0.4907, 0.1655, 0.9984], ["Se", 0.4927, 0.1662, 0.1269], ["Mo", 0.9926, 0.8323, 0.0626], ["Se", 0.6571, 0.5002, 0.9985], ["Se", 0.6598, 0.4988, 0.1266], ["Mo", 0.9881, 0.3283, 0.0601], ["Se", 0.6577, 0.998, 0.9985], ["Se", 0.6586, 0.0008, 0.1277], ["La", 0.3447, 0.9179, 0.4402], ["La", 0.9444, 0.216, 0.3543], ["La", 0.2235, 0.0789, 0.3254], ["O", 0.2096, 0.5474, 0.5948], ["O", 0.415, 0.1713, 0.7188], ["O", 0.8926, 0.8458, 0.3259], ["O", 0.2125, 0.4602, 0.4822], ["O", 0.2983, 0.934, 0.7587], ["O", 0.5458, 0.1115, 0.7928], ["Si", 0.0938, 0.8257, 0.5414], ["O", 0.4641, 0.0365, 0.5927], ["O", 0.1777, 0.2627, 0.6699], ["O", 0.2834, 0.7214, 0.6827], ["O", 0.9771, 0.5777, 0.8612], ["O", 0.7968, 0.4634, 0.5245], ["La", 0.3101, 0.3698, 0.4217], ["La", 0.6539, 0.3019, 0.4136], ["O", 0.5304, 0.4502, 0.7059], ["O", 0.6633, 0.0076, 0.5544], ["O", 0.348, 0.3562, 0.3188], ["O", 0.8328, 0.3269, 0.642], ["O", 0.3776, 0.4203, 0.5615], ["O", 0.7735, 0.2299, 0.7484], ["O", 0.5737, 0.1381, 0.4793], ["O", 0.3927, 0.5702, 0.6704], ["Si", 0.6049, 0.5277, 0.7601], ["La", 0.2957, 0.9644, 0.6598], ["La", 0.0027, 0.7281, 0.3542], ["O", 0.0692, 0.6812, 0.5196], ["O", 0.3695, 0.6263, 0.3677], ["O", 0.6365, 0.681, 0.5442], ["O", 0.6601, 0.7271, 0.8865], ["O", 0.9097, 0.0644, 0.5046], ["La", 0.3935, 0.2136, 0.5351], ["La", 0.429, 0.3436, 0.8793], ["O", 0.8497, 0.261, 0.4276], ["O", 0.4068, 0.8466, 0.5211], ["O", 0.8324, 0.787, 0.4228], ["La", 0.784, 0.3695, 0.8323], ["Si", 0.6415, 0.0784, 0.7536], ["La", 0.5599, 0.8036, 0.6972], ["La", 0.5609, 0.5256, 0.617], ["O", 0.2301, 0.116, 0.6046], ["Si", 0.5007, 0.9255, 0.5704], ["Si", 0.3981, 0.0903, 0.7736], ["O", 0.428, 0.0854, 0.2792], ["Si", 0.1591, 0.6312, 0.7257], ["O", 0.5681, 0.0263, 0.698], ["O", 0.1239, 0.4916, 0.6917], ["Si", 0.0369, 0.2282, 0.8274], ["O", 0.1134, 0.812, 0.6041], ["O", 0.3361, 0.1516, 0.8144], ["La", 0.7932, 0.8759, 0.8254], ["Si", 0.2141, 0.6006, 0.3733], ["O", 0.979, 0.092, 0.6215], ["O", 0.1875, 0.6787, 0.4189], ["O", 0.5678, 0.3226, 0.6029], ["O", 0.9563, 0.3572, 0.5453], ["O", 0.1168, 0.1699, 0.3813], ["La", 0.9671, 0.5511, 0.599], ["La", 0.6603, 0.3347, 0.6881], ["La", 0.3144, 0.8413, 0.2613], ["O", 0.3944, 0.5359, 0.8933], ["O", 0.624, 0.3509, 0.8799], ["La", 0.9493, 0.2414, 0.6884], ["O", 0.2119, 0.9544, 0.5093], ["La", 0.1975, 0.5291, 0.8656], ["O", 0.4217, 0.916, 0.3467], ["La", 0.0439, 0.004, 0.4554], ["O", 0.8487, 0.5311, 0.4113], ["La", 0.4044, 0.6338, 0.5235], ["O", 0.0397, 0.2156, 0.7635], ["O", 0.4408, 0.7131, 0.2599], ["O", 0.129, 0.4363, 0.3754], ["O", 0.1446, 0.8708, 0.2881], ["La", 0.1197, 0.796, 0.815], ["O", 0.5214, 0.833, 0.4328], ["O", 0.2165, 0.2101, 0.4878], ["Si", 0.4949, 0.0771, 0.3338], ["O", 0.6772, 0.9651, 0.7726], ["O", 0.7333, 0.8011, 0.6557], ["O", 0.953, 0.0829, 0.8535], ["La", 0.1251, 0.3001, 0.549], ["O", 0.6677, 0.69, 0.7551], ["La", 0.7103, 0.2482, 0.56], ["O", 0.7233, 0.4873, 0.7672], ["Si", 0.7965, 0.8453, 0.3707], ["O", 0.4815, 0.4577, 0.8009], ["O", 0.7988, 0.5663, 0.6491], ["O", 0.9541, 0.8313, 0.5316], ["O", 0.0519, 0.6809, 0.7237], ["La", 0.26, 0.4985, 0.2719], ["La", 0.7199, 0.5934, 0.4781], ["La", 0.2902, 0.293, 0.7493], ["O", 0.2514, 0.7617, 0.8801], ["O", 0.1759, 0.6391, 0.3183], ["La", 0.9974, 0.4817, 0.4671], ["O", 0.6559, 0.1617, 0.3433], ["O", 0.6335, 0.7526, 0.3576], ["O", 0.5078, 0.6004, 0.4408], ["O", 0.2041, 0.6274, 0.7836], ["Si", 0.2654, 0.58, 0.6522], ["O", 0.8239, 0.9948, 0.3872], ["O", 0.1949, 0.6203, 0.2175], ["O", 0.488, 0.8078, 0.6095], ["La", 0.719, 0.0406, 0.4605], ["La", 0.8904, 0.7591, 0.7029], ["La", 0.8052, 0.8997, 0.5728], ["O", 0.2016, 0.3146, 0.839], ["O", 0.4284, 0.1357, 0.3779], ["O", 0.097, 0.9952, 0.6876], ["Si", 0.1208, 0.1107, 0.6456], ["O", 0.9844, 0.3328, 0.8441], ["O", 0.1506, 0.9208, 0.3965], ["O", 0.0452, 0.2907, 0.2673], ["Si", 0.5132, 0.7106, 0.4], ["O", 0.9477, 0.8244, 0.7907], ["O", 0.517, 0.3681, 0.4605], ["H", 0.002, 0.2469, 0.2353], ["H", 0.44, 0.3855, 0.3095], ["H", 0.5167, 0.7461, 0.2833], ["H", 0.1012, 0.5857, 0.2097], ["H", 0.3048, 0.8144, 0.9091], ["H", 0.97, 0.6021, 0.8966], ["H", 0.4864, 0.6145, 0.8908], ["H", 0.6816, 0.7306, 0.9227]]}, "structure_after_r2scan": {"lattice_angstrom": [[11.46, 0.0, 0.0], [-5.73, 9.924, 0.0], [0.0, 0.0, 25.789]], "sites_fractional": [["Mo", 0.1109, 0.6721, 0.0604], ["Se", 0.7761, 0.3376, 0.9946], ["Se", 0.7792, 0.339, 0.1241], ["Mo", 0.2778, 0.0072, 0.0622], ["Se", 0.9452, 0.6739, 0.9961], ["Se", 0.9441, 0.6702, 0.1252], ["Mo", 0.1102, 0.1714, 0.0614], ["Se", 0.7794, 0.8407, 0.9975], ["Se", 0.7781, 0.8392, 0.1262], ["Mo", 0.2788, 0.5069, 0.0603], ["Se", 0.9439, 0.1686, 0.9954], ["Se", 0.9443, 0.174, 0.1251], ["Mo", 0.445, 0.8397, 0.0628], ["Se", 0.1122, 0.5065, 0.995], ["Se", 0.1067, 0.5007, 0.1224], ["Mo", 0.4446, 0.3389, 0.0609], ["Se", 0.1115, 0.0055, 0.997], ["Se", 0.1105, 0.0061, 0.1265], ["Mo", 0.6113, 0.6733, 0.0613], ["Se", 0.2761, 0.3374, 0.9969], ["Se", 0.2781, 0.3402, 0.1254], ["Mo", 0.7781, 0.0059, 0.0615], ["Se", 0.4462, 0.6767, 0.9974], ["Se", 0.4437, 0.6706, 0.1261], ["Mo", 0.611, 0.1728, 0.0605], ["Se", 0.2801, 0.842, 0.9983], ["Se", 0.2755, 0.8382, 0.1261], ["Mo", 0.7782, 0.5049, 0.0599], ["Se", 0.4427, 0.1708, 0.9965], ["Se", 0.4463, 0.1741, 0.1259], ["Mo", 0.9451, 0.8392, 0.0617], ["Se", 0.6109, 0.5067, 0.9964], ["Se", 0.6124, 0.5055, 0.125], ["Mo", 0.9425, 0.3362, 0.0583], ["Se", 0.6104, 0.0041, 0.9971], ["Se", 0.6125, 0.0081, 0.1262], ["La", 0.3578, 0.9212, 0.4413], ["La", 0.9579, 0.2184, 0.3538], ["La", 0.2442, 0.0809, 0.3259], ["O", 0.2287, 0.5509, 0.5959], ["O", 0.4268, 0.1659, 0.7205], ["O", 0.8978, 0.8393, 0.3228], ["O", 0.2257, 0.4619, 0.4832], ["O", 0.3134, 0.9275, 0.76], ["O", 0.5592, 0.1084, 0.7948], ["Si", 0.0909, 0.8193, 0.543], ["O", 0.4726, 0.0338, 0.5943], ["O", 0.1896, 0.264, 0.6711], ["O", 0.3004, 0.7218, 0.6838], ["O", 0.9941, 0.5734, 0.8634], ["O", 0.7743, 0.4219, 0.5036], ["La", 0.3224, 0.3692, 0.4222], ["La", 0.6669, 0.3043, 0.4158], ["O", 0.5416, 0.4432, 0.7065], ["O", 0.67, 0.0078, 0.5522], ["O", 0.3715, 0.3597, 0.3182], ["O", 0.8483, 0.3238, 0.6443], ["O", 0.391, 0.4192, 0.5622], ["O", 0.7912, 0.2315, 0.7535], ["O", 0.5741, 0.126, 0.4771], ["O", 0.4104, 0.5705, 0.6722], ["Si", 0.6146, 0.5213, 0.7606], ["La", 0.3041, 0.9625, 0.6593], ["La", 0.0144, 0.7296, 0.354], ["O", 0.048, 0.6661, 0.5238], ["O", 0.3793, 0.6254, 0.3692], ["O", 0.6487, 0.6783, 0.5445], ["O", 0.6736, 0.7105, 0.8866], ["O", 0.9202, 0.0685, 0.5053], ["La", 0.4064, 0.2157, 0.5345], ["La", 0.4363, 0.3396, 0.8796], ["O", 0.8648, 0.2607, 0.4284], ["O", 0.4084, 0.8394, 0.5238], ["O", 0.8447, 0.7846, 0.4207], ["La", 0.7931, 0.3665, 0.8342], ["Si", 0.6596, 0.0793, 0.7564], ["La", 0.576, 0.8053, 0.698], ["La", 0.5743, 0.5244, 0.6175], ["O", 0.2416, 0.1165, 0.6049], ["Si", 0.5093, 0.9238, 0.5709], ["Si", 0.4108, 0.0846, 0.7749], ["O", 0.4575, 0.0818, 0.2772], ["Si", 0.1751, 0.631, 0.7262], ["O", 0.5947, 0.0333, 0.6992], ["O", 0.1385, 0.4915, 0.6914], ["Si", 0.047, 0.2205, 0.8302], ["O", 0.1179, 0.8097, 0.6058], ["O", 0.3467, 0.1426, 0.8166], ["La", 0.8058, 0.8695, 0.8263], ["Si", 0.2236, 0.6017, 0.373], ["O", 0.9901, 0.0915, 0.6227], ["O", 0.196, 0.6819, 0.4176], ["O", 0.5864, 0.3254, 0.6023], ["O", 0.9703, 0.3714, 0.548], ["O", 0.1322, 0.1728, 0.3797], ["La", 0.9969, 0.5504, 0.6064], ["La", 0.6721, 0.3286, 0.688], ["La", 0.3356, 0.8404, 0.2636], ["O", 0.4036, 0.5327, 0.8984], ["O", 0.6328, 0.3481, 0.8841], ["La", 0.9604, 0.2365, 0.6908], ["O", 0.2123, 0.9408, 0.5094], ["La", 0.2052, 0.523, 0.8659], ["O", 0.4397, 0.9149, 0.3482], ["La", 0.0526, 0.0037, 0.4551], ["O", 0.8656, 0.5358, 0.4052], ["La", 0.4193, 0.6353, 0.523], ["O", 0.0491, 0.2061, 0.7666], ["O", 0.4684, 0.7144, 0.261], ["O", 0.1371, 0.4382, 0.3766], ["O", 0.166, 0.8749, 0.2874], ["La", 0.1334, 0.7941, 0.8153], ["O", 0.5296, 0.8287, 0.4359], ["O", 0.2255, 0.2079, 0.4887], ["Si", 0.5175, 0.0761, 0.3339], ["O", 0.6903, 0.963, 0.7763], ["O", 0.7512, 0.8067, 0.6572], ["O", 0.9643, 0.0758, 0.8576], ["La", 0.1364, 0.301, 0.5486], ["O", 0.6794, 0.6841, 0.7555], ["La", 0.7259, 0.2492, 0.5583], ["O", 0.7305, 0.4781, 0.7695], ["Si", 0.8081, 0.8443, 0.369], ["O", 0.4895, 0.4516, 0.8014], ["O", 0.8163, 0.5644, 0.6498], ["O", 0.9574, 0.8348, 0.5328], ["O", 0.0676, 0.6803, 0.7235], ["La", 0.2876, 0.5002, 0.2762], ["La", 0.7302, 0.5942, 0.4769], ["La", 0.2993, 0.283, 0.7497], ["O", 0.2627, 0.7571, 0.884], ["O", 0.1914, 0.6388, 0.3163], ["La", 0.0055, 0.482, 0.4655], ["O", 0.6777, 0.1574, 0.3455], ["O", 0.6435, 0.7571, 0.3573], ["O", 0.5249, 0.6014, 0.44], ["O", 0.2169, 0.6224, 0.7841], ["Si", 0.2839, 0.5801, 0.6535], ["O", 0.841, 0.9951, 0.3867], ["O", 0.2307, 0.6189, 0.2136], ["O", 0.5074, 0.811, 0.6104], ["La", 0.7301, 0.0412, 0.4586], ["La", 0.9032, 0.7574, 0.7018], ["La", 0.8113, 0.903, 0.5727], ["O", 0.2119, 0.3086, 0.8417], ["O", 0.4476, 0.1373, 0.3751], ["O", 0.1136, 1.0, 0.6895], ["Si", 0.1333, 0.112, 0.6461], ["O", 0.9945, 0.3252, 0.8478], ["O", 0.1659, 0.9274, 0.396], ["O", 0.0676, 0.3018, 0.2669], ["Si", 0.5245, 0.7113, 0.4005], ["O", 0.9609, 0.8205, 0.7919], ["O", 0.5157, 0.3626, 0.4578], ["H", 0.0185, 0.2655, 0.2351], ["H", 0.465, 0.3886, 0.3115], ["H", 0.5438, 0.7478, 0.2848], ["H", 0.1345, 0.5816, 0.2164], ["H", 0.3544, 0.8242, 0.8916], ["H", 0.9831, 0.6016, 0.8976], ["H", 0.4962, 0.6094, 0.8941], ["H", 0.7011, 0.6723, 0.914]]}, "definitions": "The barrier for holes is the channel's valence edge less the insulator's, and that for electrons is the insulator's conduction edge less the channel's. By our own rule, the glass's valence edge passes over one filled level for every 20 anions, which in oxides usually puts it 0.2 to 0.7 eV under the highest, and with nitrogen can put it further. Its conduction edge passes over up to as many empty levels that are spread over fewer than ten atoms.", "run_times": ["r²SCAN and HSE06 on the channel in our DFT code, 2 runs (3 to 12 atoms): 10 to 58 s each on 16 vCPUs (AMD EPYC).", "melt, quench and vibrations of the glass with PET-MAD, 6 runs (98 atoms): 1,743 to 2,119 s each on 4 vCPUs (AMD EPYC).", "r²SCAN relaxation of the glass in our DFT code, 6 runs (98 atoms): 202 to 848 s each on 16 vCPUs (AMD EPYC, Intel Xeon).", "levels of the glass in our DFT code, once with HSE06 and twice with dielectric-dependent PBE0, 6 runs (98 atoms): 207 to 514 s each on 16 vCPUs (AMD EPYC).", "melt and quench of the film with PET-MAD, 16 runs (126 atoms): 1,905 to 2,427 s each on 4 vCPUs (AMD EPYC).", "relaxation of the sheet on the film with PET-MAD and D3, 16 runs (162 atoms): 372 to 684 s each on 4 vCPUs (AMD EPYC).", "r²SCAN+rVV10 relaxation of the stack in our DFT code, 15 runs (162 atoms): 91 to 214 s each on 16 vCPUs (AMD EPYC, Intel Xeon).", "r²SCAN+rVV10 relaxation of the stack in our DFT code, with no result as it stopped with an error, 2 runs: 268 to 333 s each on 16 vCPUs (AMD EPYC)."]}